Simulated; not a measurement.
{"formula": "V2GeC", "space_group": "P6_3/mmc", "property": "the optical frequencies, with the atoms that move in each", "method": {"name": "lattice dynamics at Γ, starting from the crystal as relaxed in optB86b-vdW", "program": "VASP 6.6.1", "run_in": "optB86b-vdW", "as_run": ["VASP calculated the vibrations at Γ from displacements in optB86b-vdW, for the relaxed crystal."], "in_general": "The harmonic frequencies at the zone centre of the primitive cell are calculated in the ground state's own method and magnetic order, for a metal or an insulator. They leave out the longitudinal shift, anharmonicity and the rest of the zone, so they can't show that a crystal is stable. Against 15 or more crystals' measurements, r²SCAN's and HSE06's highest frequency was typically 2 or 3% off, more if soft. Our DFT code gives the force constants, or VASP the forces on displaced atoms, from which our own scripts take them. The scripts impose the crystal's symmetry and the acoustic sum rule, and find the modes."}, "notes": ["VASP calculated the vibrations at Γ from displacements in optB86b-vdW, for the relaxed crystal."], "structure": {"cell": {"a": 2.993, "c": 12.097}, "sites": [["V", "4f", "1/3", "2/3", 0.5884], ["Ge", "2c", "1/3", "2/3", 0.25], ["C", "2a", 0, 0, 0]], "relaxed_in": "optB86b-vdW", "starting_structure": "a calculated one from the Materials Project"}, "values": {"lowest_optical_vibration_at_Γ_in_cm⁻¹": 116, "highest_vibration_at_Γ_without_the_longitudinal_shift_in_cm⁻¹": 682}, "notes_on_the_results": {"notes": ["Optical vibrations at Γ in cm⁻¹, each with the element that has the largest share of its kinetic energy: 116 (×2, 97% Ge), 120 (×2, 90% V), 157 (×2, 61% Ge), 161 (91% V), 194 (88% Ge), 259 (×2, 97% V), 262 (×2, 100% V), 283 (61% Ge), 319 (100% V), 353 (88% V), 636 (91% C), 637 (90% C), 678 (×2, 90% C), 682 (×2, 90% C).", "Each element's frequency in cm⁻¹, if one of its atoms moved in every primitive cell, all in step, with the other atoms held, as a root mean square over sites and directions: V 264, Ge 162 and C 634. That leaves out the forces between an atom and its own copies, the nearest 3.0 Å away, so an atom that moved alone could be far faster. The root mean square of all the frequencies at Γ, with the three acoustic ones as zero, is 377 cm⁻¹."]}, "run_times": {"this_calculation": ["VASP, optB86b-vdW forces in one displaced cell for Γ phonons, 5 runs (8 atoms, 1,156 k-points): 3.0 to 8.4 min each on 16 vCPUs, summing to 30 min."]}}